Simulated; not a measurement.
{"formula": "Zr4TiZn7", "space_group": "P-1", "property": "electric field gradients and quadrupole couplings", "method": {"name": "r²SCAN", "program": "dft", "known_error": "In our tests on 74 crystals, none a known magnet or with a U, 83 quadrupole couplings lay typically 10% from the measured ones, but small ones can be far off, and in four salts with nearly degenerate d orbitals Fe's Mössbauer splittings were mostly 1.6 to 3 times too large."}, "notes": ["The gradients are for atoms at rest. Vzz is the tensor's principal value of largest size. A coupling is the size of eQVzz/h, for the isotope's tabulated quadrupole moment Q (Stone, IAEA, INDC(NDS)-0833, 2021). A site's number counts its element's sites in the structure's order.", "The gradients are those of the magnetic state, whose order, uneven filling of the orbitals or slight distortion can give a site a gradient or an asymmetry that the structure's symmetry forbids. Where it makes a site's atoms differ, the largest is given. An NQR line leaves out the hyperfine field of that order, which would split it.", "The remaining notes are on the crystal's structure and ground state.", "r²SCAN can give a metal moments that are too large, or that the real one lacks, and can choose the wrong order."], "caution": "Some of these results are doubtful; see the notes after them.", "structure": {"cell": {"a": 5.482, "b": 5.577, "c": 7.831, "alpha": 79, "beta": 75.4, "gamma": 65.1}, "sites": [["Zr", "2i", 0.1509, 0.2616, 0.6269], ["Zr", "2i", 0.4847, 0.3528, 0.2043], ["Ti", "1a", 0, 0, 0], ["Zn", "1c", 0, 0.5, 0], ["Zn", "2i", 0.0433, 0.1797, 0.2886], ["Zn", "2i", 0.3294, 0.7363, 0.4557], ["Zn", "2i", 0.4915, 0.1534, 0.8705]], "relaxed_in": "r²SCAN", "starting_structure": "a calculated one from the Alexandria database"}, "values": {"sites": {"Zr1": {"Vzz_1e21_V_per_m2": -5.72, "asymmetry": 0.72, "isotope": "91Zr", "quadrupole_coupling_size_MHz": 24.3, "highest_NQR_line_MHz": 6.74}, "Zr2": {"Vzz_1e21_V_per_m2": 3.29, "asymmetry": 0.87, "isotope": "91Zr", "quadrupole_coupling_size_MHz": 14.0, "highest_NQR_line_MHz": 3.79}, "Ti": {"Vzz_1e21_V_per_m2": -2.75, "asymmetry": 0.91, "isotope": "49Ti", "quadrupole_coupling_size_MHz": 16.4, "highest_NQR_line_MHz": 3.2}, "Zn1": {"Vzz_1e21_V_per_m2": -3.68, "asymmetry": 0.64, "Vzz_axis": "at 82° to its shortest bond (to Zn)", "isotope": "67Zn", "quadrupole_coupling_size_MHz": 10.9, "highest_NQR_line_MHz": 3.05}, "Zn2": {"Vzz_1e21_V_per_m2": -5.44, "asymmetry": 0.73, "Vzz_axis": "at 87° to its shortest bond (to Zn)", "isotope": "67Zn", "quadrupole_coupling_size_MHz": 16.0, "highest_NQR_line_MHz": 4.44}, "Zn3": {"Vzz_1e21_V_per_m2": 3.37, "asymmetry": 0.89, "Vzz_axis": "towards a neighbouring Zn", "isotope": "67Zn", "quadrupole_coupling_size_MHz": 9.96, "highest_NQR_line_MHz": 2.68}, "Zn4": {"Vzz_1e21_V_per_m2": 3.93, "asymmetry": 0.96, "Vzz_axis": "towards a neighbouring Zn", "isotope": "67Zn", "quadrupole_coupling_size_MHz": 11.6, "highest_NQR_line_MHz": 3.09}}}, "ground_state": {"method": "r²SCAN", "program": "dft", "energy_above_hull_meV_per_atom": 106, "magnetic_order": "antiferromagnetic"}, "notes_on_the_results": {"notes": ["At Zr1, Zr2 and Ti, a coarser mesh of k-points may change the gradient by up to a quarter, or by 0.04 × 10²¹ V/m² where it is small.", "Where the asymmetry is near 1, Vzz's sign and axis say little."]}, "run_times": {"this_property": ["r²SCAN single point with electric field gradients, 2 runs (24 atoms, spin-polarised): 6.7 min (240 k-points) and 18 min (480 k-points) on 16 vCPUs (Intel Xeon)."]}}